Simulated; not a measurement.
{"formula": "Sc3RuPt2Ge3", "space_group": "Amm2", "property": "relaxed structure and formation energy", "method": {"name": "r²SCAN", "program": "dft", "known_error": "On alloys and other crystals with few anions or none in our tests, it missed measured formation enthalpies by 0.05 eV per atom and volumes by 1.5% on average. Its competing phases and elements may have used any of our builds. Put on one zero, their energies agreed within 0.13 meV per atom in nine of ten, but about one magnetic run in fifty ended in another state."}, "notes": ["A learned potential took the relaxation's first steps, and DFT finished it. No distortion of lower symmetry was looked for, except any that an order of spins or orbitals brings, so the crystal may be unstable against one.", "The values with spin–orbit coupling rest on a further run, with no atom moved. All the others leave it out.", "The hull is built from a list of measured and predicted phases of these elements, in the same method. Most of those were relaxed by a learned potential and then loosely by DFT, which in a few left the potential's cell as it was.", "In our tests the cohesive energies of 22 transition metals missed by 0.4 eV per atom on average, and a compound carries its elements' errors in proportion.", "The states at the Fermi level are averaged over about 0.1 eV.", "A label such as Sc1 counts that element's sites, in the structure's order.", "The formation energy is relative to hcp Sc (ferromagnetic in r²SCAN, unlike the real metal; the moments lower that metal by about 40 meV per Sc atom), hcp Ru, fcc Pt and diamond Ge.", "Our list of phases has no other structure of this formula, so none was compared."], "structure": {"cell": {"a": 3.927, "b": 11.503, "c": 6.674}, "sites": [["Sc", "2a", 0, 0, 0], ["Sc", "4d", 0, 0.2101, 0.3645], ["Ru", "2b", 0.5, 0, 0.3358], ["Pt", "4e", 0.5, 0.1246, 0.7016], ["Ge", "2a", 0, 0, 0.568], ["Ge", "4e", 0.5, 0.1641, 0.0803]], "relaxed_in": "r²SCAN", "before_relaxation": {"source": "a calculated one from the Open Quantum Materials Database", "space_group": "Amm2", "cell": {"a": 3.923, "b": 11.615, "c": 6.72}, "sites": [["Sc", "2a", 0, 0, 0], ["Sc", "4d", 0, 0.2086, 0.3665], ["Ru", "2b", 0.5, 0, 0.3347], ["Pt", "4e", 0.5, 0.1255, 0.7015], ["Ge", "2a", 0, 0, 0.5704], ["Ge", "4e", 0.5, 0.1639, 0.08]]}}, "values": {"formation_energy_eV_per_atom": -1.027, "energy_above_hull_meV_per_atom": 23, "cohesive_energy_eV_per_atom": 5.62, "band_gap_eV": 0.0, "states_at_fermi_level_per_eV_per_atom": 0.49, "unenhanced_sommerfeld_coefficient_mJ_per_K2_per_mol_of_atoms": 1.16, "density_g_per_cm3": 9.3, "volume_Å3_per_atom": 16.75, "magnetic_order": "none", "formation_energy_with_spin_orbit_eV_per_atom": -1.018, "band_gap_with_spin_orbit_eV": 0.0, "states_at_fermi_level_with_spin_orbit_per_eV_per_atom": 0.48, "dimensions_of_bonding": 3, "is_polar": true, "nearest_neighbours_Å": {"Ru–Ge": 2.5, "Pt–Ge": 2.56, "Sc–Ge": 2.77}, "neighbours": {"Sc1": "5 Ge (4 at 2.78 and 1 at 2.88 Å), 2 Ru at 2.98 Å, 4 Pt at 3.14 Å and 4 Sc (2 at 3.43 and 2 at 3.45 Å)", "Sc2": "5 Ge (1 at 2.77, 2 at 2.78 and 2 at 2.83 Å), 4 Pt (2 at 2.94 and 2 at 3.14 Å), 2 Ru at 3.12 Å and 4 Sc (1 at 3.43, 1 at 3.45 and 2 at 3.46 Å)", "Ru": "4 Ge (2 at 2.50 and 2 at 2.54 Å), 2 Pt at 2.83 Å and 6 Sc (2 at 2.98 and 4 at 3.12 Å)", "Pt": "4 Ge (1 at 2.56, 1 at 2.57 and 2 at 2.59 Å), 1 Ru at 2.83 Å, 1 Pt at 2.87 Å and 6 Sc (2 at 2.94 and 4 at 3.14 Å)", "Ge1": "2 Ru at 2.50 Å, 4 Pt at 2.59 Å and 3 Sc (2 at 2.77 and 1 at 2.88 Å)", "Ge2": "1 Ru at 2.54 Å, 2 Pt at 2.56 and 2.57 Å and 6 Sc (4 at 2.78 and 2 at 2.83 Å)"}, "shortest_distances_of_other_pairs_Å": {"Ge–Ge": 3.78, "Ru–Ru": 3.93}, "lowest_mixture_of_other_formulas": [{"formula": "ScPtGe", "space_group": "Pnma", "share_of_atoms": 0.667, "formation_energy_eV_per_atom": -1.149, "structure_is_from": "the Materials Project"}, {"formula": "ScRuGe", "space_group": "P-62m", "share_of_atoms": 0.333, "formation_energy_eV_per_atom": -0.849, "structure_is_from": "the Materials Project"}], "energy_above_that_mixture_meV_per_atom": 23}, "notes_on_the_results": {"notes": ["No lower state came from starting with parallel or opposed spins."]}, "run_times": {"relaxation_and_ground_state": ["The learned potential PET-MAD, first guess at the structure, which DFT may not use (9 atoms): 13 s on 4 vCPUs (AMD EPYC).", "r²SCAN single point, 9 runs (9 atoms): from 12 s (256 k-points, light settings) to 29 s (648 k-points) on 4 vCPUs (AMD EPYC), summing to 2.8 min.", "r²SCAN single point, 5 runs (18 atoms, spin-polarised, light settings): from 19 s (128 k-points) to 30 s (162 k-points) on 16 vCPUs (AMD EPYC), summing to 1.9 min.", "r²SCAN relaxation, 2 runs (9 atoms): 14 s (240 k-points, 6 steps) and 16 s (648 k-points, 5 steps) on 16 vCPUs (AMD EPYC).", "r²SCAN single point with band energies (9 atoms, 300 k-points, bands at 247 k-points): 18 s on 16 vCPUs (AMD EPYC).", "r²SCAN single point with density of states (9 atoms, 150 k-points, 1,200-point k-mesh for the density of states): 15 s on 16 vCPUs (AMD EPYC).", "r²SCAN+SOC single point with density of states (9 atoms, 150 k-points, 1,200-point k-mesh for the density of states): 40 s on 16 vCPUs (AMD EPYC).", "Together these used 71 vCPU-minutes."]}}